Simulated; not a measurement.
{"formula": "PdAu2Bi6", "space_group": "P2_1/c", "property": "Bader charges", "method": {"name": "r²SCAN+rVV10, with Bader's analysis of the density", "program": "our DFT code", "known_error": "In our tests on over 100 crystals, our DFT code's and VASP's mean charges of an element differed by 0.01 e in the median, and by about 0.3 e at most, in perchlorates, where our DFT code's match a calculation with all the electrons."}, "notes": ["Sites are numbered by element in the order of the structure's list, and are given only where an element's atoms differ by 0.05 e or more.", "A Bader charge is not an oxidation state: in a salt it's usually smaller, and in an alloy it also counts how the atoms share the space.", "Our own script averages the atoms' charges, and gives any maximum of the density on a bond between two like atoms of a non-metal or metalloid to those atoms.", "Electrons between the atoms, as in an electride, count as an atom's unless the density has a maximum there.", "The values leave out spin–orbit coupling."], "values": {"mean_charges_e": {"Pd": -0.53, "Au": -0.68, "Bi": 0.31}, "charges_of_unlike_sites_e": {"Bi1": 0.27, "Bi2": 0.31, "Bi3": 0.36}, "mean_basin_volumes_Å3": {"Pd": 20.6, "Au": 24.7, "Bi": 28.1}}, "structure": {"cell": {"a": 7.295, "b": 6.756, "c": 11.898, "beta": 125.43}, "sites": [["Pd", "2a", 0, 0, 0], ["Au", "4e", 0.2872, 0.1523, 0.7692], ["Bi", "4e", 0.1303, 0.542, 0.7716], ["Bi", "4e", 0.2713, 0.6639, 0.0913], ["Bi", "4e", 0.3945, 0.1787, 0.062]], "relaxed_in": "r²SCAN+rVV10", "starting_structure": "a calculated one from the Alexandria database"}, "ground_state": {"method": "r²SCAN+rVV10", "program": "our DFT code", "energy_above_hull_meV_per_atom": 67, "magnetic_order": "none"}, "run_times": {"this_property": ["Our DFT code, r²SCAN+rVV10 single point with Bader charges (18 atoms, 200 k-points): 62 s on 16 vCPUs (Intel Xeon)."]}}